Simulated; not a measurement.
{"formula": "C19H16CrO3Si", "space_group": "P-1", "property": "electric field gradients and quadrupole couplings", "method": {"name": "r²SCAN+rVV10", "program": "dft", "known_error": "In our tests on 74 crystals, 83 quadrupole couplings of various elements lay typically 10% from the measured ones, and within 25% four times in five, though small ones can be far off."}, "notes": ["The gradients are for atoms at rest. Vzz is the tensor's principal value of largest size. A coupling is the size of eQVzz/h, for the isotope's tabulated quadrupole moment Q (Stone, IAEA, INDC(NDS)-0833, 2021). A site's number counts its element's sites in the structure's order.", "Our tests had no ²H. Where water or a CH₃, NH₃ or NH₄ group turns, a measured coupling is an average, and can be far smaller.", "The remaining notes are on the crystal's structure and ground state.", "In a crystal of molecules, the gap in r²SCAN+rVV10 was typically 35 to 45% narrower than by G₀W₀ in our tests."], "caution": "Some of these results are doubtful; see the notes after them.", "structure": {"cell": {"a": 6.307, "b": 11.32, "c": 12.408, "alpha": 101.72, "beta": 101.37, "gamma": 92.93}, "sites": [["Cr", "2i", 0.083, 0.2391, 0.0433], ["H", "2i", 0.0242, 0.9749, 0.294], ["H", "2i", 0.072, 0.6812, 0.4652], ["H", "2i", 0.211, 0.8004, 0.3425], ["H", "2i", 0.1543, 0.6465, 0.6593], ["H", "2i", 0.1512, 0.5053, 0.699], ["H", "2i", 0.1836, 0.5535, 0.2558], ["H", "2i", 0.1853, 0.5129, 0.5623], ["H", "2i", 0.2651, 0.0977, 0.8547], ["H", "2i", 0.2961, 0.3214, 0.8719], ["H", "2i", 0.315, 0.9761, 0.6424], ["H", "2i", 0.3134, 0.0121, 0.0258], ["H", "2i", 0.384, 0.6201, 0.3779], ["H", "2i", 0.3798, 0.458, 0.0605], ["H", "2i", 0.4381, 0.6165, 0.2435], ["H", "2i", 0.3955, 0.149, 0.2149], ["H", "2i", 0.4593, 0.0981, 0.5227], ["Si", "2i", 0.4742, 0.4183, 0.2978], ["C", "2i", 0.0123, 0.2441, 0.5588], ["C", "2i", 0.0655, 0.8231, 0.3731], ["C", "2i", 0.0577, 0.8261, 0.8646], ["C", "2i", 0.0413, 0.0794, 0.6556], ["C", "2i", 0.0596, 0.626, 0.9305], ["C", "2i", 0.1358, 0.8248, 0.0775], ["C", "2i", 0.2017, 0.2151, 0.5198], ["C", "2i", 0.2312, 0.0515, 0.6191], ["C", "2i", 0.2255, 0.56, 0.6509], ["C", "2i", 0.2828, 0.2814, 0.4488], ["C", "2i", 0.307, 0.1576, 0.937], ["C", "2i", 0.3119, 0.119, 0.552], ["C", "2i", 0.3276, 0.2841, 0.9466], ["C", "2i", 0.3361, 0.1089, 0.0336], ["C", "2i", 0.3575, 0.5652, 0.2923], ["C", "2i", 0.3558, 0.3385, 0.3888], ["C", "2i", 0.374, 0.3611, 0.0542], ["C", "2i", 0.3824, 0.1875, 0.1409], ["C", "2i", 0.407, 0.3148, 0.154], ["O", "2i", 0.1434, 0.8682, 0.8047], ["O", "2i", 0.1492, 0.5392, 0.9134], ["O", "2i", 0.2735, 0.8663, 0.1553]], "relaxed_in": "r²SCAN+rVV10", "starting_structure": "a measured one from the Crystallography Open Database"}, "values": {"sites": {"Cr": {"Vzz_1e21_V_per_m2": 3.27, "asymmetry": 0.22, "isotope": "53Cr", "quadrupole_coupling_size_MHz": 11.8, "highest_NQR_line_MHz": 5.97}, "H1": {"Vzz_1e21_V_per_m2": 2.88, "asymmetry": 0.04, "isotope": "2H", "quadrupole_coupling_size_MHz": 0.199, "highest_NQR_line_MHz": 0.151}, "H2": {"Vzz_1e21_V_per_m2": 2.89, "asymmetry": 0.07, "isotope": "2H", "quadrupole_coupling_size_MHz": 0.2, "highest_NQR_line_MHz": 0.153}, "H3": {"Vzz_1e21_V_per_m2": 2.87, "asymmetry": 0.05, "isotope": "2H", "quadrupole_coupling_size_MHz": 0.198, "highest_NQR_line_MHz": 0.151}, "H4": {"Vzz_1e21_V_per_m2": 2.84, "asymmetry": 0.03, "isotope": "2H", "quadrupole_coupling_size_MHz": 0.196, "highest_NQR_line_MHz": 0.149}, "H5": {"Vzz_1e21_V_per_m2": 2.87, "asymmetry": 0.02, "isotope": "2H", "quadrupole_coupling_size_MHz": 0.198, "highest_NQR_line_MHz": 0.15}, "H6": {"Vzz_1e21_V_per_m2": 2.87, "asymmetry": 0.03, "isotope": "2H", "quadrupole_coupling_size_MHz": 0.198, "highest_NQR_line_MHz": 0.15}, "H7": {"Vzz_1e21_V_per_m2": 2.82, "asymmetry": 0.03, "isotope": "2H", "quadrupole_coupling_size_MHz": 0.195, "highest_NQR_line_MHz": 0.148}, "H8": {"Vzz_1e21_V_per_m2": 2.86, "asymmetry": 0.04, "isotope": "2H", "quadrupole_coupling_size_MHz": 0.198, "highest_NQR_line_MHz": 0.15}, "H9": {"Vzz_1e21_V_per_m2": 2.9, "asymmetry": 0.06, "isotope": "2H", "quadrupole_coupling_size_MHz": 0.2, "highest_NQR_line_MHz": 0.153}, "H10": {"Vzz_1e21_V_per_m2": 2.89, "asymmetry": 0.06, "isotope": "2H", "quadrupole_coupling_size_MHz": 0.2, "highest_NQR_line_MHz": 0.153}, "H11": {"Vzz_1e21_V_per_m2": 2.91, "asymmetry": 0.06, "isotope": "2H", "quadrupole_coupling_size_MHz": 0.201, "highest_NQR_line_MHz": 0.154}, "H12": {"Vzz_1e21_V_per_m2": 2.83, "asymmetry": 0.02, "isotope": "2H", "quadrupole_coupling_size_MHz": 0.195, "highest_NQR_line_MHz": 0.148}, "H13": {"Vzz_1e21_V_per_m2": 2.86, "asymmetry": 0.05, "isotope": "2H", "quadrupole_coupling_size_MHz": 0.197, "highest_NQR_line_MHz": 0.151}, "H14": {"Vzz_1e21_V_per_m2": 2.86, "asymmetry": 0.02, "isotope": "2H", "quadrupole_coupling_size_MHz": 0.198, "highest_NQR_line_MHz": 0.15}, "H15": {"Vzz_1e21_V_per_m2": 2.83, "asymmetry": 0.05, "isotope": "2H", "quadrupole_coupling_size_MHz": 0.195, "highest_NQR_line_MHz": 0.149}, "H16": {"Vzz_1e21_V_per_m2": 2.88, "asymmetry": 0.06, "isotope": "2H", "quadrupole_coupling_size_MHz": 0.199, "highest_NQR_line_MHz": 0.153}, "Si": {"Vzz_1e21_V_per_m2": 2.9, "asymmetry": 0.85}, "C1": {"Vzz_1e21_V_per_m2": 2.87, "asymmetry": 0.24}, "C2": {"Vzz_1e21_V_per_m2": 3.12, "asymmetry": 0.06}, "C3": {"Vzz_1e21_V_per_m2": -6.29, "asymmetry": 0.05}, "C4": {"Vzz_1e21_V_per_m2": 3.23, "asymmetry": 0.05}, "C5": {"Vzz_1e21_V_per_m2": -6.28, "asymmetry": 0.04}, "C6": {"Vzz_1e21_V_per_m2": -6.28, "asymmetry": 0.05}, "C7": {"Vzz_1e21_V_per_m2": -1.91, "asymmetry": 1.0}, "C8": {"Vzz_1e21_V_per_m2": 3.01, "asymmetry": 0.14}, "C9": {"Vzz_1e21_V_per_m2": -0.75, "asymmetry": 0.13}, "C10": {"Vzz_1e21_V_per_m2": -3.1, "asymmetry": 0.09}, "C11": {"Vzz_1e21_V_per_m2": 3.6, "asymmetry": 0.15}, "C12": {"Vzz_1e21_V_per_m2": 2.77, "asymmetry": 0.25}, "C13": {"Vzz_1e21_V_per_m2": 2.74, "asymmetry": 0.06}, "C14": {"Vzz_1e21_V_per_m2": 2.83, "asymmetry": 0.11}, "C15": {"Vzz_1e21_V_per_m2": -0.82, "asymmetry": 0.37}, "C16": {"Vzz_1e21_V_per_m2": -3.17, "asymmetry": 0.05}, "C17": {"Vzz_1e21_V_per_m2": 3.34, "asymmetry": 0.15}, "C18": {"Vzz_1e21_V_per_m2": 3.41, "asymmetry": 0.12}, "C19": {"Vzz_1e21_V_per_m2": 3.17, "asymmetry": 0.57}, "O1": {"Vzz_1e21_V_per_m2": -0.62, "asymmetry": 0.4, "Vzz_axis": "at 89° to its shortest bond (to C)", "isotope": "17O", "quadrupole_coupling_size_MHz": 0.383, "highest_NQR_line_MHz": 0.112}, "O2": {"Vzz_1e21_V_per_m2": -0.68, "asymmetry": 0.65, "Vzz_axis": "at 88° to its shortest bond (to C)", "isotope": "17O", "quadrupole_coupling_size_MHz": 0.418, "highest_NQR_line_MHz": 0.117}, "O3": {"Vzz_1e21_V_per_m2": -0.57, "asymmetry": 0.34, "Vzz_axis": "at 85° to its shortest bond (to C)", "isotope": "17O", "quadrupole_coupling_size_MHz": 0.353, "highest_NQR_line_MHz": 0.104}}}, "ground_state": {"method": "r²SCAN+rVV10", "program": "dft", "energy_above_hull_meV_per_atom": 338, "magnetic_order": "none"}, "notes_on_the_results": {"notes": ["By Löwdin's projections, O1's p orbital along the axis of Vzz holds 1.54 electrons, and the two across it 1.54 each on average; O2's p orbital along the axis of Vzz holds 1.54 electrons, and the two across it 1.54 each on average; O3's p orbital along the axis of Vzz holds 1.53 electrons, and the two across it 1.54 each on average. These counts move charge from anions to cations, so they compare only between sites with like neighbours, and to about 0.03 electron. In our tests an imbalance of under 0.2 electron followed the gradient poorly.", "Where the asymmetry is near 1, Vzz's sign and axis say little.", "The remaining notes are on the crystal's structure and ground state.", "Its volume ends 7% smaller than in the measured structure from which it began. The calculation leaves out thermal and zero-point expansion."]}, "run_times": {"this_property": ["r²SCAN+rVV10 single point with electric field gradients (80 atoms, 54 k-points): 70 s on 16 vCPUs (Intel Xeon).", "r²SCAN+rVV10 single point (80 atoms, 54 k-points): 67 s on 16 vCPUs (Intel Xeon).", "Together these used 37 vCPU-minutes."]}}